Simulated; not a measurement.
{"formula": "K3BiTe3", "space_group": "P2_13", "property": "lattice thermal conductivity", "of": {"temperature_K": 300}, "method": {"name": "the phonons' Boltzmann equation with three-phonon, four-phonon and isotope scattering, and wave-like tunnelling between branches, on forces from r²SCAN+rVV10", "program": "The DFT code, phono3py 4.13 and FourPhonon 1.3, with our own scripts for the force constants", "known_error": "In our test of r²SCAN near 300 K on 7 crystals with such strongly damped phonons, it was typically a factor of 1.4 from the measured value, and mostly too low."}, "notes": ["The conductivity is a mean over directions, for the perfect lattice as it is at 0 K, whether or not that survives to this temperature.", "The force constants were fitted to the forces in 50 randomly displaced supercells, with Born charges found by perturbation theory with r²SCAN.", "The strongest bonds set the cubic forces' share, which says little of a loosely held atom.", "The carriers' medians are weighted by the heat that each mode carries, and that of the free path needn't be the product of the other two. These medians follow whichever modes still carry the heat, so more scattering can raise them.", "Branches are counted from the lowest at each wavevector.", "The phonons' mesh has 125 wavevectors, and a listed mode's share of the heat is that of all its equivalent wavevectors together. The modes nearest Γ also stand for the longer waves that the mesh misses, so their shares, and those of the lowest frequencies, depend on the mesh.", "Tunnelling between branches is in the conductivity, and is left out of the shares of the heat and of the medians.", "Wavevectors q are in the reciprocal axes of the conventional cell.", "The vibrations are calculated without spin–orbit coupling, which can shift them with such heavy atoms.", "The remaining notes are on the crystal's structure and ground state.", "Without spin–orbit coupling, the gap in r²SCAN+rVV10 of a compound of Pb, Bi or Po can be far wider than the real one, as it is in PbTe and Bi₂Te₃.", "With spin–orbit coupling a gap in r²SCAN+rVV10 is usually too narrow, so it needn't be nearer the real one than the gap without."], "caution": "Some of these results are doubtful; see the notes after them.", "values": {"conductivity_W_per_m_K": 0.33, "isotopically_pure_conductivity_W_per_m_K": 0.33, "conductivity_in_100_nm_grains_W_per_m_K": 0.29, "frequency_below_which_heat_is_carried_in_100_nm_grains_cm-1": {"50%": 19, "90%": 45}, "percent_of_heat_by_the_lowest_three_branches_in_100_nm_grains": 75, "lattice_thermal_diffusivity_mm2_per_s": 0.32, "isochoric_heat_capacity_MJ_per_m3_K": 1.05, "heat_carriers": {"median_free_path_nm": 16, "median_speed_km_per_s": 1.1, "median_lifetime_ps": 12, "percent_of_heat_capacity_that_carries_half_the_heat": 0.74}, "frequency_below_which_heat_is_carried_cm-1": {"50%": 18, "90%": 41}, "percent_of_heat_by_frequency_cm-1": {"0 to 10": 13, "10 to 20": 51, "20 to 30": 22, "30 to 40": 4, "40 to 50": 4, "50 to 60": 2, "over 60": 5}, "percent_of_heat_by_branch": {"1": 30, "2": 23, "3": 26, "4": 4, "5": 2, "6": 1, "7 to 84": 14}, "modes_that_carry_the_most_heat": [{"branch": 3, "at": "q = (1/5, 0, 0)", "equivalent_wavevectors": 6, "frequency_cm-1": 15, "speed_km_per_s": 2.1, "lifetime_ps": 16, "percent_of_heat": 9.9}, {"branch": 3, "at": "q = (1/5, 1/5, 0)", "equivalent_wavevectors": 12, "frequency_cm-1": 20, "speed_km_per_s": 1.8, "lifetime_ps": 11, "percent_of_heat": 8.6}, {"branch": 1, "at": "q = (1/5, 0, 0)", "equivalent_wavevectors": 6, "frequency_cm-1": 8, "speed_km_per_s": 1.2, "lifetime_ps": 38, "percent_of_heat": 7.3}, {"branch": 1, "at": "q = (1/5, 1/5, 0)", "equivalent_wavevectors": 12, "frequency_cm-1": 11, "speed_km_per_s": 1.1, "lifetime_ps": 25, "percent_of_heat": 7.3}, {"branch": 2, "at": "q = (1/5, 0, 0)", "equivalent_wavevectors": 6, "frequency_cm-1": 8, "speed_km_per_s": 1.2, "lifetime_ps": 28, "percent_of_heat": 5.9}, {"branch": 2, "at": "q = (1/5, 1/5, 0)", "equivalent_wavevectors": 12, "frequency_cm-1": 13, "speed_km_per_s": 1.3, "lifetime_ps": 12, "percent_of_heat": 5.0}, {"branch": 3, "at": "q = (1/5, 1/5, 1/5)", "equivalent_wavevectors": 8, "frequency_cm-1": 23, "speed_km_per_s": 1.5, "lifetime_ps": 12, "percent_of_heat": 3.6}, {"branch": 2, "at": "q = (2/5, 1/5, 1/5)", "equivalent_wavevectors": 24, "frequency_cm-1": 21, "speed_km_per_s": 1.1, "lifetime_ps": 7.6, "percent_of_heat": 3.1}], "heat_capacity_weighted_anharmonic_linewidth_percent_of_frequency": 4.6, "cubic_forces_at_classical_thermal_displacements_percent_of_harmonic": 27, "four_phonon_percent_of_heat_carrying_phonons_scattering": 8, "tunnelling_percent_of_conductivity": 24}, "structure": {"cell": {"a": 10.274}, "sites": [["K", "4a", 0.0737, 0.0737, 0.0737], ["K", "4a", 0.319, 0.319, 0.319], ["K", "4a", 0.8287, 0.8287, 0.8287], ["Bi", "4a", 0.5385, 0.5385, 0.5385], ["Te", "12b", 0.0014, 0.729, 0.1196]], "relaxed_in": "r²SCAN+rVV10", "starting_structure": "a measured one from the Crystallography Open Database"}, "ground_state": {"method": "r²SCAN+rVV10", "program": "dft", "energy_above_hull_meV_per_atom": 0, "magnetic_order": "none"}, "notes_on_the_results": {"notes": ["The conductivity would be 7% higher without four-phonon scattering, and unchanged in the relaxation-time approximation.", "Our own correction for the longest sound waves, which phono3py's mesh samples poorly, gives 15% of the conductivity.", "The grains' walls are taken to scatter every phonon. The conductivity in grains includes 0.08 W/(m K) of tunnelling, which was calculated again with the walls' scattering added to the modes' widths.", "Tunnelling isn't calculated again for the mean values without four-phonon scattering and with one isotope of each element, but is held at 0.08 W/(m K).", "By the fitted force constants, the lowest optical mode at Γ is 25 cm⁻¹, with 50% of its kinetic energy on Bi and 43% on Te; and the lowest mode of the waves that double the cell, at X, is 19 cm⁻¹, moving the atoms mostly across the wavevector, with 51% of its kinetic energy on Te, 36% on Bi and 13% on K. Under 40 cm⁻¹ the fit can be off by tens of cm⁻¹, and can hide a weak instability. A mode can be low because its atoms are heavy, so these shares needn't show which atom is held most loosely.", "At 300 K its phonons are strongly damped. Heat then also shifts their frequencies, which is left out, and can change the value by a third or more.", "A separate calculation of its harmonic spectrum, by frozen waves, found no imaginary mode at its own wavevectors.", "The remaining notes are on the crystal's structure and ground state.", "The ground state's band edges weren't searched for again with spin–orbit coupling, so its gap with that may be too wide."]}, "run_times": {"this_property": ["Drawing of randomly displaced supercells: 2 s on 4 vCPUs (AMD EPYC).", "r²SCAN+rVV10 single point, 54 runs: from 20 s (84 atoms, 4 k-points) to 2.6 min (140 atoms, 4 k-points) on 16 vCPUs, summing to 42 min.", "r²SCAN DFPT permittivity and Born charges with their ground state (28 atoms, 3×3×3 k-mesh, further k-points of its own for the field's response): 47 s on 16 vCPUs (AMD EPYC).", "phono3py and FourPhonon, phonon Boltzmann transport with three-phonon scattering and randomly sampled four-phonon processes, after a fit of force constants to given forces (28 atoms, 125 three-phonon q-points): 2.3 min on 16 vCPUs (AMD EPYC).", "Together these used 12 vCPU-hours."]}}